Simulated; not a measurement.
{"formula": "Ba5Te4I", "space_group": "Immm", "property": "orbital make-up of the electronic states", "method": {"name": "r²SCAN+rVV10, with Löwdin's projections of the states", "program": "our DFT code", "known_error": "In our tests on 61 crystals, our DFT code and VASP agreed within 0.05 eV on a centre and 1 point on a share nine times in ten, but another choice of orbitals often changes a share by 10 to 60% of itself, and typically moves a centre by 0.1 eV, or by 0.3 for an early metal's d and 0.7 for a metal's p."}, "notes": ["Our DFT code projects the states on free atoms' orbitals, made orthogonal by Löwdin's method, and our own script averages over energy, so counts and shares are approximate.", "A shell's centre is the mean energy of the middle 80% of its filled states, over all its element's atoms, and its marks are the means around their 10% and 90% points. Its count includes its share of the bonds, so a formally empty shell has one too.", "Energies are from the Fermi level, and states are counted down to −17 eV. A shell may have gaps between its marks, so its centre is a mean and needn't be a level. Weight in a distant band can pull a mark far out, and the centre too.", "Densities of states are of both spins, and are converged to about 5%, except beside narrow peaks and in dips. Those at the Fermi level are averaged over about 0.1 eV, so beside a steep edge they take in its tail.", "The rest of the states lies in shells that aren't named, such as most elements' outer s, or in no orbital, as between the atoms. Most metals' empty p shells aren't projected on, so their neighbours' counts and shares take in part of that weight.", "The empty d shell of Ba is projected on for the shares, and not for the counts.", "The d shell of Ba is wide enough to take in part of the neighbours' states, so its weight at the Fermi level can be too high.", "These states are calculated without spin–orbit coupling, which would split Ba 5p, I 5p and Te 5p."], "caution": "The crystal's structure or ground state is in some doubt; see the notes after the results.", "structure": {"cell": {"a": 4.949, "b": 6.985, "c": 24.726}, "sites": [["Ba", "2a", 0, 0, 0], ["Ba", "4i", 0, 0, 0.1991], ["Ba", "4i", 0, 0, 0.3937], ["Te", "4j", 0.5, 0, 0.0981], ["Te", "4j", 0.5, 0, 0.2993], ["I", "2d", 0.5, 0, 0.5]], "relaxed_in": "r²SCAN+rVV10", "starting_structure": "a calculated one from the Alexandria database"}, "values": {"filled_shells": {"Ba 5p": {"electrons_per_atom": 6.0, "centre_eV": -14.9, "lower_mark_eV": -15.2, "upper_mark_eV": -14.4}, "Te 5s": {"electrons_per_atom": 1.8, "centre_eV": -11.63, "lower_mark_eV": -12.7, "upper_mark_eV": -11.5}, "Te 5p": {"electrons_per_atom": 5.4, "centre_eV": -3.33, "lower_mark_eV": -4.0, "upper_mark_eV": -2.9}, "I 5p": {"electrons_per_atom": 5.7, "centre_eV": -5.63, "lower_mark_eV": -5.9, "upper_mark_eV": -5.3}}, "states_at_the_fermi_level_per_eV_per_atom": 0.29, "mean_states_per_eV_per_atom_in_ranges_from_the_fermi_level": {"−1.5 to 0 eV": 0.067, "−0.3 to 0 eV": 0.24, "0 to 0.3 eV": 0.34, "0 to 1.5 eV": 0.62}, "shares_at_the_fermi_level_percent": {"Ba 5d": 90, "Te 5p": 4, "I 5p": 1, "the rest": 5}, "states_at_the_fermi_level_per_eV_per_atom_of_its_element": {"Ba 5d": 0.51, "Te 5s": 0.001, "Te 5p": 0.032, "I 5p": 0.018}}, "ground_state": {"method": "r²SCAN+rVV10", "program": "our DFT code", "energy_above_hull_meV_per_atom": 7, "magnetic_order": "none"}, "notes_on_the_results": {"notes": ["Within 1.5 eV of the Fermi level the density of states, per eV and atom and averaged over about 0.1 eV, is highest (0.89) at +1.35 eV. Unaveraged, it is under 0.002, as in a gap or a very light band, from about −2.49 to −0.59 eV.", "The remaining notes are on the crystal's structure and ground state.", "Another structure of this formula, one built by analogy with a form of Ba₅Se₄I, in space group C2/m, lies 6 meV per atom below the crystal."]}, "run_times": {"this_property": ["Our DFT code, r²SCAN+rVV10 single point with density of states, 2 runs (10 atoms, 8×8×8 k-mesh, 14×14×14 k-mesh for the density of states): 2.7 to 3.1 min each on 16 vCPUs (Intel Xeon).", "Of these, the runs added for the analysis of the shells (methods run: r²SCAN+rVV10) used 43 vCPU-minutes.", "Of these, the runs added for the analysis of the Fermi level (methods run: r²SCAN+rVV10) used 50 vCPU-minutes.", "A calculation may also rest on runs that weren't added for it."]}}